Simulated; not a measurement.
{"material": "amorphous Zn₅₄Sn₄₆ oxide", "nominal_atomic_percent": {"O": 59.35, "Sn": 18.7, "Zn": 21.95}, "how_its_cells_were_made": "The learned potential PET-MAD-S 1.6 cooled 6 melts of about 100 atoms (starting temperature 3200 to 3800 K) at 70 to 84 K/ps, with its pressure corrected to DFT's, to 45% of their starting temperature, and then to 300 K in a few ps. VASP, in r²SCAN+rVV10 without spin, then relaxed each glass's atoms and volume at 0 K. Springs kept the hot anions from pairing. So fast a quench leaves more disorder than a real glass has, and the composition may really crystallise or unmix.", "cells": 6, "density": {"method": "The volume that VASP's r²SCAN+rVV10 gave after the learned potential's quench.", "known_error": "It was 4% from the measured density (root mean square) in 45 oxide glasses and dense films.", "g_per_cm3": 6.24}, "thermal_conductivity": {"method": "Calculated by the harmonic theory of Allen and Feldman, in r²SCAN+rVV10 without spin, by our plane-wave PAW DFT code. That relaxed each cell's atoms again at its volume, to 0.003 eV/Å, and found its force constants by perturbation theory, at 500 eV and Γ. They were interpolated to 4×4×4 wavevectors, with the long-ranged forces of the Born charges. A mode's diffusivity sums its couplings to the others by the heat flux, and we gave that sum's delta function a Gaussian's standard deviation of 0.99 to 1 meV, which is four spacings of the lower half of the modes. The modes have Bose–Einstein statistics, and the structure is frozen at every temperature. Anharmonicity, the long free paths of sound waves, any electrons' heat and a film's interfaces are left out.", "known_error": "It usually reads low, and it failed its check on films. For about 55 bulk oxide glasses at room temperature, it gave a median 0.8 of the measured value, and 0.65 to 1.1 for eight in ten. About a quarter of those were measured as diffusivities, which we multiplied by our own heat capacities. For 19 oxide and nitride films the median was 0.8 too, but that range was 0.5 to 1.6, and it predicted the changes between one laboratory's films no better than assuming none. In–Zn and In–Ga–Zn oxides read 0.45 to 0.75, and no oxide of Hf or Zr could be checked. Other temperatures are nearly unchecked, and the cold values can be much lower still, as Si₃N₄'s was at 100 K.", "numerical_tests": "In tests on three to fourteen oxide cells each, other k-points, a higher cutoff or HSE06 moved the value at 300 K by under 2%. Twice the atoms moved Al₂O₃'s by 2%, and SiO₂'s by −1 ± 8%. VASP's force constants, with our own sum, agreed within 3% in two cells.", "cautions": ["Some of these results are doubtful; see the notes after them."], "at_300_k_w_per_m_k": 0.827, "its_standard_error_over_the_cells": 0.008, "by_cell_at_300_k_w_per_m_k": {"1": 0.853, "2": 0.815, "3": 0.847, "4": 0.805, "5": 0.815, "6": 0.826}, "thermal_diffusivity_at_300_k_mm2_per_s": 0.314, "by_temperature_w_per_m_k": {"100 K": 0.457, "150 K": 0.605, "200 K": 0.707, "250 K": 0.778, "300 K": 0.827, "400 K": 0.886, "500 K": 0.918, "600 K": 0.937}, "notes_on_the_results": {"cautions": ["In cell 6, the Bragg reflections are near or over our limit for a glass, so there may be some crystalline order."]}}, "minimum_thermal_conductivity": {"method": "Cahill and Pohl's formula, for comparison, with the speeds of sound from Voigt's averages of VASP's r²SCAN+rVV10 elastic constants. For those a learned potential proposed how the ions follow a strain.", "known_error": "For about 75 oxides and nitrides, the value at 300 K was a median 1.0 times the measured one, and 0.7 to 1.6 for eight in ten. Such cells' Young's moduli average about a fifth under the measured ones, so the speeds are probably a tenth low.", "longitudinal_and_transverse_speeds_km_per_s": [5.22, 2.63], "at_300_k_w_per_m_k": 0.97, "at_high_temperature_w_per_m_k": 1.1}, "thermodynamics": {"method": "Our harmonic sums over the same r²SCAN+rVV10 modes of our DFT code, at constant volume.", "known_error": "They weren't checked against measurements. They leave out anharmonicity, expansion, the glass transition and the configurational entropy.", "heat_capacity_j_per_g_k": {"100 K": 0.187, "150 K": 0.273, "200 K": 0.338, "250 K": 0.387, "300 K": 0.421, "400 K": 0.465, "500 K": 0.49, "600 K": 0.504}, "vibrational_entropy_at_300_k_j_per_k_and_mole_of_atoms": 21.4, "zero_point_energy_mev_per_atom": 63.5}, "vibrations": {"method": "Our sums over the same harmonic r²SCAN+rVV10 modes and Allen–Feldman diffusivities of our DFT code, with the cells pooled. A participation ratio is 1 where all atoms share a mode's energy equally.", "known_error": "They weren't checked against measurements. In four cells of various glasses, VASP's wavenumbers agreed within about 5 cm⁻¹ (root mean square). So small a cell describes the lowest band poorly, and overstates a localised mode's participation ratio.", "columns": ["per cent of the modes", "their mean diffusivity in mm²/s", "per cent of the conductivity at 300 K", "their mean participation ratio at Γ", "per cent of the infrared intensity at Γ, by the Born charges of every cell"], "by_wavenumber_per_cm": {"0 to 50": [1.7, 0.836, 6.0, 0.17, 0.3], "50 to 100": [8.8, 0.449, 16.0, 0.27, 1.4], "100 to 150": [12.0, 0.394, 18.7, 0.31, 2.2], "150 to 200": [10.1, 0.377, 14.6, 0.37, 4.0], "200 to 250": [8.9, 0.319, 10.5, 0.39, 6.0], "250 to 300": [7.6, 0.231, 6.2, 0.37, 6.8], "300 to 350": [6.0, 0.201, 4.0, 0.32, 10.2], "350 to 400": [5.8, 0.216, 4.0, 0.26, 14.6], "400 to 450": [6.5, 0.241, 4.6, 0.26, 14.3], "450 to 500": [6.3, 0.272, 4.6, 0.27, 11.4], "500 to 550": [6.3, 0.259, 4.0, 0.26, 9.9], "550 to 600": [6.0, 0.226, 3.1, 0.24, 7.6], "600 to 650": [5.3, 0.189, 2.1, 0.19, 4.9], "650 to 700": [4.4, 0.139, 1.1, 0.14, 3.3], "700 to 750": [2.9, 0.07, 0.3, 0.08, 2.1], "750 to 800": [1.1, 0.029, 0.0, 0.03, 0.8], "800 to 850": [0.2, 0.018, 0.0, 0.02, 0.3]}}, "dielectric_response": {"method": "Perturbation theory in r²SCAN+rVV10 by our DFT code, on a shifted 2×2×2 mesh, with the ions' part from the harmonic modes at Γ. One soft mode can dominate that part in a cell, so these are medians over every cell.", "known_error": "These weren't themselves checked against measurements. In 356 oxide cells both constants were a median 2% above those of a method in VASP, whose static constant erred by about 25% against measured oxides. That one was 1.6 to 1.8 times too high for five of nine films with much La or Zr, and only 0.4 to 0.6 of the four highest measured constants, those of Nb₂O₅, SrTa₂O₆, LaLuO₃ and a bismuth borate.", "electronic_dielectric_constant": 4.31, "static_dielectric_constant": 15.4, "mean_born_charges_e": {"O": -2.07, "Sn": 4.01, "Zn": 2.2}}, "run_times": ["r²SCAN+rVV10 relaxation, perturbation theory with a field and Allen–Feldman sums in our DFT code, 6 runs (98 to 101 atoms): 531 to 735 s each on 16 vCPUs (AMD EPYC)."]}